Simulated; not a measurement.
{"formula": "La12Ru2Pt5", "space_group": "C2/m", "property": "magnetic ground state among collinear orders", "method": {"name": "r²SCAN", "program": "dft", "known_error": "On metals with no moment on V to Ni or in an f shell in our tests, it told rightly whether a magnet has a net moment or is an antiferromagnet in 4 of 7, gave moments to 7 of 18 that have no magnetic order, and made weak magnets' moments several times too large. Its competing phases and elements may have used any of our builds. Put on one zero, their energies agreed within 0.13 meV per atom in nine of ten, but about one magnetic run in fifty ended in another state."}, "notes": ["The values with spin–orbit coupling rest on a further run, with no atom moved and the spins started along c. All the others leave it out.", "The polarisation is averaged over about 0.1 eV."], "caution": "Some of these results are doubtful; see the notes after them.", "structure": {"cell": {"a": 16.718, "b": 7.675, "c": 9.519, "beta": 106.26}, "sites": [["La", "4i", 0.0094, 0, 0.8045], ["La", "4i", 0.4977, 0, 0.2397], ["La", "8j", 0.1545, 0.2456, 0.57], ["La", "8j", 0.1697, 0.2666, 0.0922], ["Ru", "4g", 0, 0.2858, 0], ["Pt", "2c", 0, 0, 0.5], ["Pt", "4i", 0.3026, 0, 0.6408], ["Pt", "4i", 0.3105, 0, 0.1686]], "relaxed_in": "r²SCAN", "starting_structure": "a calculated one from the Alexandria database"}, "values": {"magnetic_order": "ferromagnetic", "kind_of_order_is_decided_in_this_method": false, "net_moment_μB_per_formula_unit": 0.59, "magnetisation_T": 0.012, "spin_polarisation_at_fermi_level_percent": 11, "with_spin_orbit": {"net_spin_moment_μB_per_formula_unit": 0.71}, "without_it_on_the_same_k_points": {"net_spin_moment_μB_per_formula_unit": 0.88}}, "ground_state": {"method": "r²SCAN", "program": "dft", "energy_above_hull_meV_per_atom": 48}, "notes_on_the_results": {"notes": ["The magnetic order is undecided, since a rougher run with opposed spins, which are slight within the atomic spheres, ended near or below parallel spins and wasn't followed up. The values are for the lowest of the other states. The moment lies between the atoms. DFT often gives a metal weak moments that the real one lacks, so this one's may not be real.", "No state is clearly lower than this one, of those found from 11 collinear starts. One rougher run, whose opposed spins are slight within the atomic spheres, ended 0.7 meV per magnetic atom above parallel spins, and isn't counted among the other states. The atoms that count as magnetic here are half of the La and all of the Ru.", "Its states at the Fermi level have no value with spin–orbit coupling, since the ground state and the further runs with it and without it don't all have the same net moment, which may or may not be the coupling's doing."]}}